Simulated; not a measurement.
{"formula": "V2Pd2C", "space_group": "R-3m", "property": "plasma frequency and Fermi velocity", "method": {"name": "r²SCAN", "program": "The DFT code and BoltzTraP2 26.3.1", "known_error": "In our tests on 28 metals, its plasma frequencies missed the measured ones by 13% in the median and were mostly too high, most of all in the magnets Fe and FeSn, at 1.7 and 2.6 times the measured."}, "notes": ["BoltzTraP2 interpolated the bands from 338 irreducible k-points. The sums over the Fermi surface are at 300 K, without spin–orbit coupling. The plasma frequency is Drude's, unscreened. All electrons are taken to have one mean free path λ, which isn't calculated. Correlations that make electrons heavier are left out.", "These are the figures of the magnetic order that is given, and can change much with that order."], "caution": "The crystal's structure or ground state is in some doubt; see the notes after the results.", "structure": {"cell": {"a": 2.855, "c": 26.259}, "sites": [["V", "6c", 0, 0, 0.3763], ["Pd", "6c", 0, 0, 0.1226], ["C", "3a", 0, 0, 0]], "relaxed_in": "r²SCAN", "starting_structure": "a calculated one, made by putting other elements into a structure from the Materials Project or the Crystallography Open Database and relaxing it with the learned potential PET-OMat"}, "values": {"plasma_frequency_eV": 4.75, "rms_fermi_velocity_1e5_m_per_s": 3.22, "resistivity_times_mean_free_path_1e-16_ohm_m2": 8.15, "lowest_plasma_frequency_eV": 2.86, "highest_plasma_frequency_eV": 5.46, "resistivity_times_mean_free_path_along_best_axis_1e-16_ohm_m2": 6.44, "resistivity_times_mean_free_path_along_worst_axis_1e-16_ohm_m2": 17.4, "spin_polarisation_of_current_percent": 2}, "ground_state": {"method": "r²SCAN", "program": "dft", "energy_above_hull_meV_per_atom": 33, "magnetic_order": "ferromagnetic", "kind_of_order_is_decided_in_this_method": false}, "notes_on_the_results": {"notes": ["The plasma frequency is 5.46 eV in the ab plane and 2.86 along c, with a root mean square of 4.75.", "The resistivity times λ is 6.44 × 10⁻¹⁶ Ω m² in the ab plane and 17.4 along c, with a harmonic mean of 8.15.", "The mean plasma frequency is 3.40 eV for the majority spin and 3.33 eV for the minority spin, which add in squares. In these sums the two spins have 0.58 and 0.45 states per eV and atom, with root-mean-square velocities of 3.06 and 3.42 × 10⁵ m/s. With one relaxation time, the current's spin polarisation is 2%, in favour of the majority spin.", "The remaining notes are on the crystal's structure and ground state.", "The magnetic order is undecided, since the lowest states are too close to rank with confidence. DFT often gives a metal weak moments that the real one lacks, so this one's may not be real."]}, "run_times": {"this_property": ["r²SCAN single point with band energies (5 atoms, 1,568 k-points, bands at 140 k-points, spin-polarised): 21 s on 4 vCPUs (AMD EPYC).", "r²SCAN single point with band energies, 2 runs (5 atoms, 1,568 k-points, spin-polarised): 15 s (bands at 320 k-points) and 23 s (bands at 338 k-points) on 16 vCPUs (AMD EPYC).", "BoltzTraP2, band interpolation and Boltzmann transport, 2 runs (5 atoms): 12 s (12 bands, 140 irreducible k-points) and 13 s (13 bands, 338 irreducible k-points) on 4 vCPUs (Intel Xeon).", "Together these used 13 vCPU-minutes."]}}